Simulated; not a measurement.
{"formula": "NH4H2PO2", "space_group": "Cmme", "property": "Bader charges", "method": {"name": "r²SCAN+rVV10, with Bader's analysis of the density", "program": "our DFT code", "known_error": "In our tests on over 100 crystals, our DFT code's and VASP's mean charges of an element differed by 0.01 e in the median, and by about 0.3 e at most, in perchlorates, where our DFT code's match a calculation with all the electrons."}, "notes": ["Sites are numbered by element in the order of the structure's list, and are given only where an element's atoms differ by 0.05 e or more.", "A Bader charge is not an oxidation state: in a salt it's usually smaller, and in an alloy it also counts how the atoms share the space.", "Our own script averages the atoms' charges, and gives any maximum of the density on a bond between two like atoms of a non-metal or metalloid to those atoms.", "The remaining notes are on the crystal's structure and ground state.", "In a crystal of molecules, the gap in r²SCAN+rVV10 was typically 35 to 45% narrower than by G₀W₀ in our tests."], "structure": {"cell": {"a": 7.32, "b": 11.461, "c": 3.851}, "sites": [["N", "4a", 0.25, 0, 0], ["H", "8n", 0.1514, 0.25, 0.1995], ["H", "16o", 0.1676, 0.0522, 0.8453], ["P", "4g", 0, 0.25, 0.4266], ["O", "8m", 0, 0.1361, 0.6242]], "relaxed_in": "r²SCAN+rVV10", "starting_structure": "a measured one from the Crystallography Open Database"}, "values": {"mean_charges_e": {"N": -1.24, "H": 0.15, "P": 3.43, "O": -1.54}, "charges_of_unlike_sites_e": {"H1": -0.59, "H2": 0.51}, "mean_basin_volumes_Å3": {"N": 15.6, "H": 4.3, "P": 4.6, "O": 17.3}}, "ground_state": {"method": "r²SCAN+rVV10", "program": "our DFT code", "energy_above_hull_meV_per_atom": 21, "magnetic_order": "none"}, "notes_on_the_results": {"notes": ["The remaining notes are on the crystal's structure and ground state.", "Its volume ends 5% smaller than in the measured structure from which it began. The calculation leaves out thermal and zero-point expansion."]}, "run_times": {"this_property": ["Our DFT code, r²SCAN+rVV10 single point with Bader charges (20 atoms, 250 k-points): 8 s on 16 vCPUs (AMD EPYC)."]}}